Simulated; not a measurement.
{"formula": "BaAgAuGa2", "space_group": "Imm2", "property": "orbital make-up of the electronic states", "method": {"name": "r²SCAN, with Löwdin's projections of the states", "program": "our DFT code", "known_error": "In our tests on 61 crystals, our DFT code and VASP agreed within 0.05 eV on a centre and 1 point on a share nine times in ten, but another choice of orbitals often changes a share by 10 to 60% of itself, and typically moves a centre by 0.1 eV, or by 0.3 for an early metal's d and 0.7 for a metal's p."}, "notes": ["Our DFT code projects the states on free atoms' orbitals, made orthogonal by Löwdin's method, and our own script averages over energy, so counts and shares are approximate.", "A shell's centre is the mean energy of the middle 80% of its filled states, over all its element's atoms, and its marks are the means around their 10% and 90% points. Its count includes its share of the bonds, so a formally empty shell has one too.", "Energies are from the Fermi level, and states are counted down to −12 eV, or −17 for Ba 5p, Ga 4s and Ga 4p. A shell may have gaps between its marks, so its centre is a mean and needn't be a level. Weight in a distant band can pull a mark far out, and the centre too.", "Densities of states are of both spins, and are converged to about 5%, except beside narrow peaks and in dips. Those at the Fermi level are averaged over about 0.1 eV, so beside a steep edge they take in its tail.", "The rest of the states lies in shells that aren't named, such as most elements' outer s, or in no orbital, as between the atoms. Most metals' empty p shells aren't projected on, so their neighbours' counts and shares take in part of that weight.", "The empty d shell of Ba is projected on for the shares, and not for the counts.", "The d shell of Ba is wide enough to take in part of the neighbours' states, so its weight at the Fermi level can be too high.", "These states are calculated without spin–orbit coupling, which would split Au 5d and Ba 5p."], "values": {"filled_shells": {"Ba 5p": {"electrons_per_atom": 6.0, "centre_eV": -13.61, "lower_mark_eV": -13.7, "upper_mark_eV": -12.8}, "Ag 4d": {"electrons_per_atom": 9.8, "centre_eV": -4.97, "lower_mark_eV": -5.8, "upper_mark_eV": -3.7}, "Au 5d": {"electrons_per_atom": 9.7, "centre_eV": -4.64, "lower_mark_eV": -5.6, "upper_mark_eV": -3.5}, "Ga 4s": {"electrons_per_atom": 1.3, "centre_eV": -6.15, "lower_mark_eV": -8.4, "upper_mark_eV": -1.8}, "Ga 4p": {"electrons_per_atom": 2.5, "centre_eV": -2.64, "lower_mark_eV": -7.1, "upper_mark_eV": -0.4}}, "states_at_the_fermi_level_per_eV_per_atom": 0.34, "mean_states_per_eV_per_atom_in_ranges_from_the_fermi_level": {"−1.5 to 0 eV": 0.44, "−0.3 to 0 eV": 0.38, "0 to 0.3 eV": 0.31, "0 to 1.5 eV": 0.41}, "shares_at_the_fermi_level_percent": {"Ga 4p": 50, "Ba 5d": 25, "Ga 4s": 6, "Au 5d": 4, "Ag 4d": 3, "the rest": 12}, "states_at_the_fermi_level_per_eV_per_atom_of_its_element": {"Ba 5d": 0.42, "Ag 4d": 0.059, "Au 5d": 0.071, "Ga 4s": 0.05, "Ga 4p": 0.43}}, "structure": {"cell": {"a": 4.65, "b": 4.634, "c": 10.77}, "sites": [["Ba", "2a", 0, 0, 0], ["Ag", "2b", 0, 0.5, 0.2404], ["Au", "2a", 0, 0, 0.3863], ["Ga", "2a", 0, 0, 0.6294], ["Ga", "2b", 0, 0.5, 0.7544]], "relaxed_in": "r²SCAN", "starting_structure": "a calculated one from the Alexandria database"}, "ground_state": {"method": "r²SCAN", "program": "our DFT code", "energy_above_hull_meV_per_atom": 29, "magnetic_order": "none"}, "notes_on_the_results": {"notes": ["Within 1.5 eV of the Fermi level the density of states, per eV and atom and averaged over about 0.1 eV, is highest (0.56) at −1.00 eV. It stays above half of that from −1.73 to +0.28 eV, which reaches beyond those 1.5 eV. Within 1.5 eV of the Fermi level it is lowest (0.27) at +0.30 eV."]}, "run_times": {"this_property": ["Our DFT code, r²SCAN single point with density of states, 2 runs (5 atoms, 8×8×8 k-mesh, 16×16×16 k-mesh for the density of states): 33 to 49 s each on 16 vCPUs.", "Of these, the runs added for the analysis of the shells (methods run: r²SCAN) used 8.8 vCPU-minutes.", "Of these, the runs added for the analysis of the Fermi level (methods run: r²SCAN) used 13 vCPU-minutes.", "A calculation may also rest on runs that weren't added for it."]}}